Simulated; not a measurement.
{"formula": "Cd(NH3)2B6O10N2H6", "space_group": "Fdd2", "property": "surface energy and band edges", "of": {"face": "(0 1 0)", "termination": "H, with N at 0.15 Å beneath it as cut"}, "method": {"name": "r²SCAN+rVV10 on a slab, with HSE06 for the band edges that are marked so", "program": "dft", "known_error": "In our tests on ten faces, ionisation energies were on average 0.4 eV off in HSE06 and 0.8 in r²SCAN, and up to 1.1 and 1.7 too low (MgO), and seven faces' affinities 0.3 and 0.4 eV off on average, and up to 0.9 and 1.2; the surface energy is untested."}, "notes": ["Layers, chains or molecules can stay where the learned potential left them, with forces under the limit, so the outer atoms' moves are unsure.", "The slab is bare and stoichiometric. A learned potential (PET-OMat) chose its cut and starting positions, from which r²SCAN+rVV10 relaxed it, with its middle held. A reconstruction may have been missed.", "The remaining notes are on the crystal's structure and ground state.", "The gap in r²SCAN+rVV10 is typically 20 to 30% too narrow, by our tests."], "caution": "Some of these results are doubtful; see the notes after them.", "values": {"surface_energy_J_per_m2": 0.51, "ionisation_energy_eV": 6.36, "electron_affinity_eV": 1.51, "ionisation_energy_hse06_eV": 7.19, "electron_affinity_hse06_eV": 1.05, "gap_at_face_eV": 4.85, "tensile_surface_stress_averaged_over_directions_N_per_m": 0.1, "outer_atoms_move_out_from_slab_middle_A": {"H": -0.18}}, "structure": {"cell": {"a": 9.636, "b": 23.421, "c": 8.816}, "sites": [["Cd", "8a", 0, 0, 0.0055], ["B", "16b", 0.0237, 0.0694, 0.7021], ["B", "16b", 0.0474, 0.24, 0.9942], ["B", "16b", 0.0923, 0.2758, 0.7367], ["O", "16b", 0, 0.2514, 0.8362], ["O", "16b", 0.0486, 0.0577, 0.5403], ["O", "16b", 0.0775, 0.2703, 0.5839], ["O", "16b", 0.1186, 0.4379, 0.2497], ["O", "16b", 0.1225, 0.0395, 0.8003], ["N", "16b", 0.0073, 0.416, 0.6354], ["N", "16b", 0.0501, 0.1362, 0.7209], ["H", "16b", 0.0169, 0.3385, 0.1586], ["H", "16b", 0.0371, 0.1204, 0.0923], ["H", "16b", 0.042, 0.1501, 0.8312], ["H", "16b", 0.0464, 0.0713, 0.23], ["H", "16b", 0.1018, 0.3992, 0.943], ["H", "16b", 0.1063, 0.4067, 0.6656]], "relaxed_in": "r²SCAN+rVV10", "starting_structure": "a calculated one from the Materials Project", "slab": {"atoms": 132, "thickness_A": 23.4, "surface_cell": {"a": 6.53, "b": 6.53, "gamma": 95.1}}}, "ground_state": {"method": "r²SCAN+rVV10", "program": "dft", "energy_above_hull_meV_per_atom": 0, "magnetic_order": "none"}, "notes_on_the_results": {"notes": ["Relaxing moves H atoms by up to 2.1 Å, so the values are of a face that has rearranged, and may no longer end as it was cut.", "The cut breaks 4.7 B–N (1.60 Å) bonds per nm², besides 4.7 H···O (2.00 Å) hydrogen bonds, for the two new faces together.", "Another cut of this face gives 0.57 J/m²."]}, "run_times": {"this_property": ["The learned potential PET-OMat, first guess at the structure, which DFT may not use (66 atoms): 17 s on 4 vCPUs (Intel Xeon).", "The learned potential PET-OMat, screening and relaxations of candidate slabs, 6 runs: from 10 s (at most 128 atoms) to 35 min (at most 200 atoms, 9 faces) on 16 vCPUs (AMD EPYC), summing to 67 min.", "r²SCAN+rVV10 relaxation in a fixed cell, 8 runs (cell with vacuum): from 56 s (66 atoms, 9 k-points, 12 steps) to 4.0 min (330 atoms, 4 k-points, 8 steps) on 16 vCPUs (Intel Xeon), summing to 16 min.", "r²SCAN+rVV10 single point, 15 runs: from 10 s (66 atoms, 4 k-points, cell with vacuum) to 2.7 min (330 atoms, 6 k-points, cell with vacuum) on 16 vCPUs (Intel Xeon), summing to 14 min.", "r²SCAN+rVV10 single point with band energies, 6 runs: from 9 s (66 atoms, 15 k-points, bands at 1 k-point) to 11 min (330 atoms, 6 k-points, bands at 17 k-points, cell with vacuum) on 16 vCPUs (Intel Xeon), summing to 24 min.", "HSE06 single point, 5 runs: from 29 s (66 atoms, 15 k-points) to 3.2 min (198 atoms, 2 k-points, cell with vacuum) on 16 vCPUs, summing to 8.7 min.", "Together these used 34 vCPU-hours.", "These runs were for 4 cuts of its faces together."]}}